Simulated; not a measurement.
{"formula": "Cu2(OH)3Cl", "space_group": "P2_1/m", "property": "relaxed structure and formation energy", "method": {"name": "r²SCAN+rVV10", "program": "dft", "known_error": "On layered crystals in our tests, it missed measured formation enthalpies by 0.08 eV per atom and volumes by 1.9% on average. Its competing phases and elements may have used any of our builds. Put on one zero, their energies agreed within 0.13 meV per atom in nine of ten, but about one magnetic run in fifty ended in another state."}, "notes": ["The hull is built from a list of measured and predicted phases of these elements, in the same method. Most of those were relaxed by a learned potential and then loosely by DFT, which in a few left the potential's cell as it was.", "In our tests the cohesive energies of 22 transition metals missed by 0.4 eV per atom on average, and a compound carries its elements' errors in proportion.", "The formation energy leaves out zero-point energy, which matters with so much hydrogen.", "A label such as Cu1 counts that element's sites, in the structure's order.", "The formation energy is relative to fcc Cu, O₂ molecules, H₂ molecules and Cl₂ molecules.", "A real form can lie above another if it is made at high pressure or temperature. DFT can also misrank two forms, as r²SCAN puts rutile above anatase, and hcp Co above bcc.", "Its gap is called direct or indirect in the zone of the magnetic cell, which is twice as large as the crystal's primitive cell and folds its bands.", "Without a U, the gap in r²SCAN+rVV10 of a compound with moments on an open d shell can be several times too narrow.", "r²SCAN+rVV10 can choose the wrong magnetic order, or give one to a crystal that really has none."], "values": {"formation_energy_eV_per_atom": -0.944, "energy_above_hull_meV_per_atom": 6, "cohesive_energy_eV_per_atom": 3.74, "band_gap_eV": 1.05, "gap_is_direct": false, "least_direct_gap_eV": 1.24, "density_g_per_cm3": 3.69, "volume_Å3_per_atom": 10.68, "magnetic_order": "antiferromagnetic", "kind_of_order_is_decided_in_this_method": true, "net_moment_μB_per_formula_unit": 0.0, "dimensions_of_bonding": 2, "is_polar": false, "nearest_neighbours_Å": {"O–H": 0.97, "Cu–O": 1.91, "H–Cl": 2.24}, "neighbours": {"Cu1": "4 O (2 at 1.91 and 2 at 1.99 Å) and 2 Cl at 2.82 Å [CuO₄Cl₂ octahedron, uneven bonds, angles 85 to 95°]", "Cu2": "5 O (2 at 1.98, 2 at 1.99 and 1 at 2.43 Å) and 1 Cl at 2.69 Å", "O1": "1 H at 0.97 Å and 3 Cu (2 at 1.91 and 1 at 2.43 Å, the nearest two 104° apart)", "O2": "1 H at 0.98 Å and 3 Cu (1 at 1.98 and 2 at 1.99 Å)", "H1": "1 O at 0.97 Å, facing 1 Cl at 2.34 Å (O–H···Cl 157°)", "H2": "1 O at 0.98 Å, facing 1 Cl at 2.24 Å (O–H···Cl 151°)", "Cl": "2 H at 2.24 Å (bonded to other atoms) and 3 Cu (1 at 2.69 and 2 at 2.82 Å)"}, "shortest_distances_of_other_pairs_Å": {"Cu–Cu": 3.03}, "lowest_mixture_of_other_formulas": [{"formula": "Cu(OH)Cl", "space_group": "P2_1/c", "share_of_atoms": 0.444, "formation_energy_eV_per_atom": -0.92, "structure_is_from": "the Materials Project"}, {"formula": "H2O", "space_group": "R-3", "share_of_atoms": 0.333, "formation_energy_eV_per_atom": -1.067, "structure_is_from": "the Materials Project"}, {"formula": "CuO", "space_group": "C2/c", "share_of_atoms": 0.222, "formation_energy_eV_per_atom": -0.803, "structure_is_from": "the Materials Project"}], "energy_above_that_mixture_meV_per_atom": -1}, "measured": ["The calculation began from the structure of COD 9009464 (Hawthorne, Mineralogical Magazine, 1985, doi:10.1180/minmag.1985.049.350.12).", "Measured: density 3.598 g/cm³ (botallackite, from X-ray cell).", "Measured: density 3.6 g/cm³ (botallackite, approximate).", "Measured on Cu4Cl2(OH)6 (atacamite, Pnma): formation enthalpy -0.9545 eV/atom.", "Measured on Cu4Cl2(OH)6 (atacamite, Pnma): formation enthalpy -396.2 kcal/mol.", "Measured on Cu4Cl2(OH)6 (atacamite, Pnma): formation enthalpy -396.2 kcal/mol, or -0.9545 eV/atom.", "Measured: volume 10.92 Å³/atom (diffraction)."], "structure": {"cell": {"a": 5.606, "b": 6.053, "c": 5.674, "beta": 93.36}, "sites": [["Cu", "2a", 0, 0, 0], ["Cu", "2e", 0.5026, 0.25, 0.9866], ["O", "2e", 0.1241, 0.25, 0.1735], ["O", "4f", 0.3157, 0.5056, 0.8572], ["H", "2e", 0.0692, 0.25, 0.3329], ["H", "4f", 0.3001, 0.5314, 0.6868], ["Cl", "2e", 0.7897, 0.25, 0.6235]], "relaxed_in": "r²SCAN+rVV10", "before_relaxation": {"source": "a measured one from the Crystallography Open Database", "space_group": "P2_1/m", "cell": {"a": 5.636, "b": 6.126, "c": 5.717, "beta": 93.07}, "sites": [["Cu", "2a", 0, 0, 0], ["Cu", "2e", 0.4947, 0.25, 0.9914], ["O", "2e", 0.1249, 0.25, 0.1686], ["O", "4f", 0.3168, 0.5076, 0.8585], ["H", "2e", 0.033, 0.25, 0.276], ["H", "4f", 0.331, 0.542, 0.766], ["Cl", "2e", 0.7974, 0.25, 0.6339]]}}, "notes_on_the_results": {"notes": ["DFT reaches this structure both by itself and after a learned potential has taken the relaxation's first steps. No distortion of lower symmetry was looked for, except any that an order of spins or orbitals brings, so the crystal may be unstable against one.", "Through its 4 O and 2 Cl, Cu1 shares edges with 6 Cu. Through its 5 O and 1 Cl, Cu2 shares edges with 6 Cu.", "The strongest bonds, judged by their lengths, form layers, and the shortest contact between those is H–Cl at 2.24 Å. Between atoms other than H it is O–Cl at 3.13 Å.", "The crystal lies 6 meV per atom above another structure of this formula, one from the Materials Project in space group P2_1/c. That structure has a formation energy of −0.950 eV per atom and 10.3 Å³ per atom, and is listed with 72 atoms in its primitive cell. On its own mesh of k-points, that structure's gap is 1.2 eV in r²SCAN+rVV10 (a full calculation may find another magnetic order, and a gap that differs by about 1 eV)."]}, "run_times": {"relaxation_and_ground_state": ["r²SCAN+rVV10 single point, 3 runs (18 atoms): from 10 s (96 k-points, light settings) to 16 s (48 k-points, spin-polarised) on 4 vCPUs (AMD EPYC), summing to 41 s.", "r²SCAN+rVV10 single point, 17 runs (spin-polarised): from 7 s (18 atoms, 96 k-points, light settings) to 18 s (36 atoms, 48 k-points, light settings) on 16 vCPUs (AMD EPYC), summing to 3.4 min.", "r²SCAN+rVV10 relaxation, 12 runs (spin-polarised): from 12 s (18 atoms, 48 k-points, 8 steps) to 30 s (36 atoms, 108 k-points, 2 steps) on 16 vCPUs (AMD EPYC), summing to 4.2 min.", "r²SCAN+rVV10 single point with band energies, 4 runs (36 atoms, 108 k-points, spin-polarised): from 23 s (bands at 35 k-points) to 37 s (bands at 85 k-points) on 16 vCPUs (AMD EPYC), summing to 1.9 min.", "Together these used 2.6 vCPU-hours."]}}